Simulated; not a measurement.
{"formula": "BaHfN2", "space_group": "I-42d", "property": "refractive index and optical absorption", "method": {"name": "r²SCAN by independent particles, moved to HSE06's gap, without excitons, local fields, phonons or spin–orbit coupling", "program": "dft", "known_error": "In our tests on 54 crystals with direct gaps over 1.2 eV, it missed the refractive index measured below the gap by 3% on average, while Abbe numbers were about a quarter too high, and absorption near the edge was often only half the measured."}, "notes": ["The onsets share the error of HSE06's gap. In our tests on 150 semiconductors to which it gave 1 to 4 eV, HSE06 missed the measured gap by 0.3 eV on average, and was up to about 1 eV too narrow in ionic ones.", "The remaining notes are on the crystal's structure and ground state.", "The gap in r²SCAN is typically 20 to 30% too narrow, by our tests."], "caution": "Some of these results are doubtful; see the notes after them.", "structure": {"cell": {"a": 5.957, "c": 8.632}, "sites": [["Ba", "4a", 0, 0, 0], ["Hf", "4b", 0, 0, 0.5], ["N", "8d", 0.3466, 0.25, 0.125]], "relaxed_in": "r²SCAN", "starting_structure": "a calculated one from the Alexandria database"}, "values": {"refractive_index_at_long_wavelengths": 2.41, "electronic_permittivity": 5.8, "refractive_index_at_589_nm": 2.54, "refractive_index_at_589_nm_by_polarisation": {"across c": 2.57, "along c": 2.47}, "birefringence_at_long_wavelengths": 0.087, "birefringence_at_589_nm": 0.099, "abbe_number": 14, "onset_of_direct_absorption_at_1_per_μm_eV": 3.25, "onset_above_band_gap_eV": 0.14, "onset_of_direct_absorption_at_10_per_μm_eV": 3.51, "direct_absorption_at_589_nm_per_μm": 0, "efficiency_of_an_ideal_solar_cell_0.5_μm_thick_by_direct_absorption_percent": 2.4}, "ground_state": {"method": "r²SCAN", "program": "dft", "energy_above_hull_meV_per_atom": 68, "magnetic_order": "none"}, "notes_on_the_results": {"notes": ["Every transition is moved up by 0.43 eV, which makes the least direct gap 3.11 eV, as in HSE06. That is also its band gap.", "The transition across r²SCAN's least direct gap, at Γ, is weak: its Kane energy 2|p|²/m is 0.03 eV, as a mean over polarisations (0.04 across c and 0.00 along c). That is summed over the 2 transitions within about 0.03 eV of the lowest. The first transition at that point whose mean Kane energy is 1 eV or more lies 1.32 eV higher.", "The polarisations' onsets lie close together: their spread, from where one reaches 1 per μm to where all do, is 0.02 eV.", "Up to 10 eV, the mean ε₂, smoothed by 0.1 eV, has a peak of 9.1 at 6.5 eV.", "Sunlight (AM1.5G) offers 1.3 mA/cm² above the band gap of 3.11 eV, of which a film 500 nm thick on a mirror, with no reflection at its front, absorbs 0.9. With only the radiative loss of a perfect absorber with that gap, a film's efficiency would be 2.4%.", "Spin–orbit coupling, which is left out, narrows the least direct gap by 0.07 eV, and may move the onsets by as much.", "The remaining notes are on the crystal's structure and ground state.", "The crystal lies 68 meV per atom above another structure of this formula, one from the Materials Project in space group P4/nmm."]}, "run_times": {"this_property": ["HSE06 single point with band energies (8 atoms, 75 k-points, bands at 3 k-points): 20 s on 16 vCPUs (AMD EPYC).", "r²SCAN single point with independent-particle optics (8 atoms, 5×5×5 k-mesh, 97 bands, k·p interpolation between the k-points): 40 s on 4 vCPUs (AMD EPYC).", "r²SCAN single point with independent-particle optics (8 atoms, 5×5×5 k-mesh, 1 k-point for the optics, 35 empty bands): 15 s on 4 vCPUs (AMD EPYC).", "Together these used 9.0 vCPU-minutes."]}}